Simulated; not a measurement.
{"formula": "Ir2O2F3", "space_group": "C2/c", "property": "band gap", "method": {"name": "HSE06, without phonons or spin–orbit coupling", "program": "The DFT code, with its own PAW data", "known_error": "We have no test on such magnets, and in our tests on 44 magnetic insulators of 3d metals HSE06 missed the measured gap by 0.7 eV on average."}, "notes": ["In our tests on eight semiconductors of Ru or Ir, HSE06's gaps were 0.3 eV wider than measured on average, and r²SCAN's were the nearer in six.", "HSE06 with spin–orbit coupling isn't set up here for magnets.", "Spin–orbit coupling, which is left out, may change this gap.", "An atomic sphere holds only a third to three quarters of a 4d or 5d ion's spin.", "The remaining notes are on the crystal's structure and ground state.", "Without a U, r²SCAN can turn an insulating oxide or halide with moments into a metal.", "r²SCAN can give a metal moments that are too large, or that the real one lacks, and can choose the wrong order."], "caution": "The crystal's structure or ground state is in some doubt; see the notes after the results.", "structure": {"cell": {"a": 12.505, "b": 4.675, "c": 5.495, "beta": 99.14}, "sites": [["Ir", "8f", 0.1514, 0.2395, 0.2944], ["O", "8f", 0.2034, 0.089, 0.629], ["F", "4e", 0, 0.063, 0.25], ["F", "8f", 0.0964, 0.4161, 0.9585]], "relaxed_in": "r²SCAN", "starting_structure": "a guess, made by putting other elements into another crystal's structure, and relaxing or resizing it with learned potentials"}, "values": {"band_gap_eV": 0.17, "gap_type": null, "least_direct_gap_eV": null, "band_gap_with_spin_orbit_eV": null, "sizes_of_the_largest_moments_within_atomic_spheres_μB": {"Ir": 0.31, "O": 0.23}}, "ground_state": {"method": "r²SCAN", "program": "dft", "energy_above_hull_meV_per_atom": 0, "band_gap_eV": 0.0, "band_gap_with_spin_orbit_eV": 0.0, "magnetic_order": "antiferromagnetic", "kind_of_order_is_decided_in_this_method": false}, "notes_on_the_results": {"notes": ["The band edges were sought over the whole zone, but the least direct gap wasn't.", "HSE06's state is the lowest that the DFT code found in a search among other orbitals, spin states and valences, in the ground state's cell and magnetic order.", "It lies 1.7 meV per atom below the state that HSE06 reaches without a search, which has no gap.", "So the result hangs on a very small difference in energy.", "Atoms of O whose moments are alike in size in r²SCAN, at about 0.09 μB, have from 0.07 to 0.23 μB in it.", "Its electrons have less symmetry than the structure, which wasn't relaxed in that state.", "A distortion would probably widen the gap.", "The search can miss a lower state, and doesn't try orders of the charges or orbitals that need a larger cell.", "The gap is from a k-mesh of 50 points, and changes by under 1% on one of 147.", "The remaining notes are on the crystal's structure and ground state.", "The magnetic order is undecided, since the lowest states are too close to rank with confidence.", "Spin–orbit coupling takes the ground state's density of states at the Fermi level from 0.34 to 0.48 per eV per atom.", "Spin–orbit coupling takes the ground state's largest spin moment from 0.16 to 0.07 μB."]}, "run_times": {"this_property": ["HSE06 single point (28 atoms, 50 k-points, spin-polarised): 2.2 min on 16 vCPUs (Intel Xeon).", "HSE06 search for a lower state of the electrons (28 atoms, 50 k-points, spin-polarised): 29 min on 16 vCPUs (Intel Xeon).", "HSE06 single point with a search for the band edges (28 atoms, 50 k-points, spin-polarised): 4.6 min on 16 vCPUs (Intel Xeon).", "HSE06 single point with a search for the band edges, on a denser k-mesh (28 atoms, 147 k-points, spin-polarised): 9.8 min on 16 vCPUs (Intel Xeon).", "Together these used 12 vCPU-hours."]}}